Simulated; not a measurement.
{"formula": "NbVO4", "space_group": "I4_1/a", "property": "electric field gradients and quadrupole couplings", "method": {"name": "r²SCAN+U (U = 1 eV on V)", "program": "dft", "known_error": "In our tests on 74 crystals, none a known magnet or with a U, 83 quadrupole couplings lay typically 10% from the measured ones, but small ones can be far off, and in four salts with nearly degenerate d orbitals Fe's Mössbauer splittings were mostly 1.6 to 3 times too large."}, "notes": ["The gradients are for atoms at rest. Vzz is the tensor's principal value of largest size. A coupling is the size of eQVzz/h, for the isotope's tabulated quadrupole moment Q (Stone, IAEA, INDC(NDS)-0833, 2021).", "The gradients are those of the magnetic state, whose order, uneven filling of the orbitals or slight distortion can give a site a gradient or an asymmetry that the structure's symmetry forbids. Where it makes a site's atoms differ, the largest is given. An NQR line leaves out the hyperfine field of that order, which would split it.", "The remaining notes are on the crystal's structure and ground state.", "In our tests on oxides, the gap in r²SCAN with a U missed measured ones by 0.5 eV on average, and was about as often too wide as too narrow.", "r²SCAN+U can choose the wrong magnetic order, or give one to a crystal that really has none."], "caution": "The crystal's structure or ground state is in some doubt; see the notes after the results.", "values": {"sites": {"Nb": {"Vzz_1e21_V_per_m2": 11.2, "asymmetry": 0.0, "Vzz_axis": "along c", "isotope": "93Nb", "quadrupole_coupling_size_MHz": 86.8, "highest_NQR_line_MHz": 14.5}, "V": {"Vzz_1e21_V_per_m2": 3.52, "asymmetry": 0.0, "isotope": "51V", "quadrupole_coupling_size_MHz": 4.42, "highest_NQR_line_MHz": 0.948}, "O": {"Vzz_1e21_V_per_m2": 1.85, "asymmetry": 0.47, "isotope": "17O", "quadrupole_coupling_size_MHz": 1.14, "highest_NQR_line_MHz": 0.33}}}, "structure": {"origin_choice": 2, "cell": {"a": 4.871, "c": 10.229}, "sites": [["Nb", "4a", 0, 0.25, 0.125], ["V", "4b", 0, 0.25, 0.625], ["O", "16f", 0.2613, 0.001, 0.2827]], "relaxed_in": "r²SCAN+U (U = 1 eV on V)", "starting_structure": "a calculated one from the Materials Project"}, "ground_state": {"method": "r²SCAN+U", "program": "dft", "energy_above_hull_meV_per_atom": 86, "magnetic_order": "ferromagnetic"}, "notes_on_the_results": {"notes": ["By Löwdin's projections, Nb's d orbitals hold 3.02 electrons, and dxy + dx²−y² − (dxz + dyz)/2 − dz² is +0.12, with z along the axis of Vzz. These counts move charge from anions to cations, so they compare only between sites with like neighbours, and to about 0.03 electron. A positive imbalance makes Vzz more positive, but uneven p orbitals, which aren't counted, often outweigh it.", "The remaining notes are on the crystal's structure and ground state.", "The crystal lies 86 meV per atom above another structure of this formula, one from OQMD in space group C2/m.", "The gap depends on the magnetic order: on the k-points of the final runs in r²SCAN+U, an order with opposed spins at +2.4 meV per V has a gap about 0.3 eV wider than the given order's.", "The electrons with a U may settle in several states, and this is the lowest that a search found in this cell."]}, "run_times": {"this_property": ["r²SCAN+U single point with electric field gradients (12 atoms, 8×8×8 k-mesh, spin-polarised): 8 s on 16 vCPUs (AMD EPYC).", "r²SCAN+U single point (12 atoms, 8×8×8 k-mesh, spin-polarised): 29 s on 16 vCPUs (Intel Xeon).", "Together these used 9.9 vCPU-minutes."]}}